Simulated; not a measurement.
{"formula": "Li4IBrCl2", "space_group": "Pmn2_1", "property": "Bader charges", "method": {"name": "r²SCAN+rVV10, with Bader's analysis of the density", "program": "our DFT code", "known_error": "In our tests on over 100 crystals, our DFT code's and VASP's mean charges of an element differed by 0.01 e in the median, and by about 0.3 e at most, in perchlorates, where our DFT code's match a calculation with all the electrons."}, "notes": ["A Bader charge is not an oxidation state: in a salt it's usually smaller, and in an alloy it also counts how the atoms share the space.", "Our own script averages the atoms' charges, and gives any maximum of the density on a bond between two like atoms of a non-metal or metalloid to those atoms.", "The values leave out spin–orbit coupling.", "The remaining notes are on the crystal's structure and ground state.", "The gap of a halide in r²SCAN+rVV10 is typically 25 to 35% too narrow, by our tests.", "With spin–orbit coupling a gap in r²SCAN+rVV10 is usually too narrow, so it needn't be nearer the real one than the gap without."], "structure": {"cell": {"a": 8.243, "b": 7.074, "c": 6.549}, "sites": [["Li", "2a", 0, 0.1694, 0], ["Li", "2a", 0, 0.7967, 0.4567], ["Li", "4b", 0.2368, 0.6405, 0.9274], ["I", "2a", 0, 0.1696, 0.5725], ["Br", "2a", 0, 0.8148, 0.0714], ["Cl", "4b", 0.2492, 0.3353, 0.0693]], "relaxed_in": "r²SCAN+rVV10", "starting_structure": "a calculated one from the Alexandria database"}, "values": {"mean_charges_e": {"Li": 0.9, "I": -0.86, "Br": -0.9, "Cl": -0.92}, "mean_basin_volumes_Å3": {"Li": 3.8, "I": 54.9, "Br": 44.5, "Cl": 38.1}}, "ground_state": {"method": "r²SCAN+rVV10", "program": "our DFT code", "energy_above_hull_meV_per_atom": 24, "magnetic_order": "none"}, "run_times": {"this_property": ["Our DFT code, r²SCAN+rVV10 single point with Bader charges (16 atoms, 96 k-points): 36 s on 4 vCPUs (Intel Xeon)."]}}